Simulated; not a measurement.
{"defect": "a dangling bond on Si, backed by two Si and one Ge (a model of the Pb1 centre)", "passivant": "F", "place": "1.0 Å into the Si₀.₇₅Ge₀.₂₅ from interface 1, strained Si₀.₇₅Ge₀.₂₅(001) under SiO₂", "stack": "SiO₂ on strained Si₀.₇₅Ge₀.₂₅(001)", "series": ["one dangling bond's passivants (at H109, a dangling bond on Si, backed by two Si and one Ge (a model of the Pb1 centre)) in a stack of SiO₂ on strained Si₀.₇₅Ge₀.₂₅(001), by the passivant", "F on the dangling bonds in a stack of SiO₂ on strained Si₀.₇₅Ge₀.₂₅(001)", "F, at the dangling bond that H109 leaves in a stack of SiO₂ on Si(001) (model 3), and in stacks of the same bonding, by the channel's share of Ge"], "model": "The clean cell has 208 atoms and is 10.9 × 10.9 Å in the plane. It repeats 18 Å of Si₀.₇₅Ge₀.₂₅ and 12 Å of amorphous SiO₂, with no vacuum. In the plane the Si₀.₇₅Ge₀.₂₅ has r²SCAN's lattice constant of Si (a = 5.444 Å). The alloy is ordered, but its atoms that bond to the film's anions are all Si, and so are those that bear H. Its band edges are those of a 16-atom cell of another order, which in r²SCAN lay within 0.06 eV (about 10% of the gap) of the mean of six random 64-atom ones. The film is one small, fully bonded network of about 2.2 g/cm³, which stands in for the glass. The channel's atoms with one, two and three bonds to O number 2, 5 and 2 at interface 1, and 2, 5 and 0 at interface 2. The cell has the bonds of a model of SiO₂ on Si(001). That is one of 48 networks that were annealed by switching bonds under a model of springs, with six H atoms on chosen sorts of site. The learned potential PET-MAD relaxed the lowest, and r²SCAN chose among eight for a low energy, a clean gap, a small field in the channel and a usual density. The cell was aged until 47 anneals and pushes with PET-MAD proposed nothing that r²SCAN put 0.01 eV lower. r²SCAN then relaxed its atoms and its period. A real interface has many local structures, and this is only one. The disorder of so small a cell leaves a built-in field of about 0.5 V/nm in the film, in HSE06, which shifts its levels with depth. The alloy's order has two planes of pure Si and two of half Ge in turn, which a trend with depth will follow. The three planes beside interface 2 have no Ge.", "method": "Plane-wave PAW DFT in our DFT code, with waves that fade out about a cutoff of 510 eV and end at 561, the one k-point (¼, ¼, ¼) and 0.01 eV of Gaussian smearing. The meta-GGA r²SCAN and the screened hybrid HSE06 each relaxed all the atoms, at a fixed lattice. The learned potential PET-MAD, which knows no charge, relaxed 12 starts of the bare defect and 40 with the passivant, and proposed their forms. Rough neutral single points, and then the relaxed states' orbitals, suggested which charges could be stable with the Fermi level between about -1.6 and 2.5 eV on HSE06's scale below. No charge past ±4 was tried, nor past ±2 in a cell that differs from the clean one only by an O atom or an added H. r²SCAN relaxed the likeliest forms, and any that were built by rule, with the charge +1, 0 or −1 when bare and 0 with the passivant. In each charge that the passivated one held, it also relaxed any new form among the lowest two that another learned potential found from those forms and 32 or more distortions. For the passivated defect that search had two rounds, whose starts and forms are counted together, repeats included. The second had more and other distortions, and handed up to twice as many forms to r²SCAN. HSE06 relaxed the lowest of them, and further starts. Each charge's lowest state was then solved again with a free spin and a search for lower electronic states. A charge counts only if it stays at the defect, and its periodic images are removed by this study's own solution of Komsa and Pasquarello's model for layered dielectrics. The single points are only of the charges that HSE06 holds. So small a cell can't show a shallow level. A layer's band edges are calculated apart, in the same functional on a k-mesh, and lined up by the potential at its inner atoms. They are the bulk material's, and lack a thin layer's confinement, though a monolayer's are those of the lone sheet. A crystal's have r²SCAN's shift from spin–orbit coupling, which nothing else has, and a glass's lie in the tails of its bands. No energy has vibrations or temperature.", "known_errors": "Against 10 measured activation energies of H₂'s reaction with dangling bonds and of the H's loss, with zero-point terms, HSE06 was 0.35 eV off on average (16% of their size). That missed our marks, but beat predicting no change between like cases. The others' mean misses were: HISS 0.36 eV (17%), r²SCAN 0.39 eV (18%). At the Si and Ge of a channel, its barriers counted from H₂ in the gas were on average 0.33 eV too low (21%), and its energies to free an H atom 0.48 eV too high (18%). Some of the measured barriers count from H₂ dissolved in the oxide, which could move that first error by 0.1 eV (6%) either way. Those are all in Si, SiGe, SiC or SiO₂, and no other material's, passivant's or step's energy was checked. r²SCAN's anharmonic X–H stretches were on average 2.6% from 12 measured ones, some of them on free surfaces. That failed our check, as it did no better between like cases than predicting no change. Against 10 measured levels of dangling bonds at Si and SiC under SiO₂, HSE06 was 0.58 eV off on average (28% of the gap). That failed our check, as it did no better between like cases than predicting no change. On Si its +1/0 levels were on average 0.31 eV too low (28%), and its 0/−1 levels 0.13 eV too high (12%). On SiC those of a C adatom over a second-layer C, which may not be the measured centre, were 2.01 eV too high (62%). Against 46 measured levels of main-group defects in bulk crystals, placed in the middle of such stacks' channels, HSE06 gave a value for 43, and was 0.13 eV off on average (7% of the gap). That missed our marks, but beat predicting no change between like cases. Against 24 measured levels of transition metals placed likewise, HSE06 was 0.18 eV off on average (13% of the gap). That passed our check. Against 9 measured levels in insulators, which are less surely assigned, HSE06 gave a value for 7, and was 0.54 eV off on average (8% of the insulator's calculated gap), mostly too low. That missed our marks, but beat predicting no change between like cases. Against 36 measured valence offsets at insulators, HSE06 was 0.73 eV off on average (36% of their size), mostly too low. That missed our marks, but beat predicting no change between like cases. HSE06's isotropic hyperfine couplings were a median of 22% from 9 measured ones. That missed our marks, but beat predicting no change between like cases. A 4×4 k-mesh moved r²SCAN's formation energies of seven defects by up to 0.03 eV (about 1%) in a stack on Si that is 12 Å wide, and a Si vacancy's by 0.18 eV (about 5%) in one of 11 Å. The search for forms had one round unless the method says two, and it can miss a lower one, above all in a glass. After one round, a harder search put some charge over 0.1 eV lower in r²SCAN in 18 of 70 random defects, by 0.55 eV on average (19% of those formation energies) and up to 1.3. After two, a third round did so in 8 of 50 others, by 0.47 eV on average (23% of those formation energies) and up to 1.0. A state with fewer than two unpaired electrons had our DFT code's light search for lower electronic states, and its standard one lowered none of 180 such states. In 139 defects, VASP's r²SCAN levels on the same structures differed by 0.02 eV on average (0.8% of the first layer's HSE06 gap). In 73 cases drawn at random, a wider search from another seed found a passivated form over 0.1 eV lower in r²SCAN for 21, by up to 3.44 eV (74% of its binding energy). In 69 cases, VASP's r²SCAN binding energy on the same structures differed by 0.03 eV on average (0.5%).", "notes": ["The stack was built round an H atom at this site, so a larger passivant may have less room than one that was there as the insulator grew.", "In each charge the search preferred forms in which the passivant stays as a cap on that atom. One with other bonds can be lower.", "The lone interstitial: In HSE06's charge +1 it brings the new bonds Si55–F209 and Si64–F209. In HSE06's charge −1 it brings the new bond Si40–F209.", "Bare: At a level outside the gap of Si₀.₇₅Ge₀.₂₅, one of the two charges would in time give its carrier to those bands. It stays at the defect here, since this thin cell's gap is wider or its own atoms hold it.", "With the passivant: No other charge was run, as no form had an orbital at the defect that could take one in that range. This cell can't show a shallow level."], "conventions": "Edges, levels and orbitals count from each functional's own valence edge of Si₀.₇₅Ge₀.₂₅, where that layer comes nearest to the bare defect, though a lone interstitial inside that layer counts from the edge at its own place. A built-in field makes that edge vary with depth, which moves any energy that changes the charge. A binding energy is what it takes to remove the passivant, and a reaction energy is negative where passivation gives energy off. An energy at an edge or at mid-gap has the Fermi level there in Si₀.₇₅Ge₀.₂₅, and each defect in its lowest held charge. Atoms keep their numbers in the clean stack, added ones follow those, and z runs across the layers. Each near atom is at its periodic image nearest the defect, so a bond may cross the cell's edge. An IAO charge is an atom's charge in our DFT code's intrinsic atomic orbitals.", "band_edges_eV": {"HSE06": {"Si₀.₇₅Ge₀.₂₅": {"valence": 0.0, "conduction": 0.91}, "amorphous SiO₂": {"valence": -3.74, "conduction": 3.73}}, "HISS": {"Si₀.₇₅Ge₀.₂₅": {"valence": 0.0, "conduction": 1.17}, "amorphous SiO₂": {"valence": -4.27, "conduction": 4.28}}, "TASK": {"Si₀.₇₅Ge₀.₂₅": {"valence": 0.0, "conduction": 0.84}, "amorphous SiO₂": {"valence": -3.57, "conduction": 4.93}}, "r²SCAN": {"Si₀.₇₅Ge₀.₂₅": {"valence": 0.0, "conduction": 0.57}, "amorphous SiO₂": {"valence": -3.14, "conduction": 3.22}}, "G₀W₀ from HSE06, in the bulk crystal, on HSE06's scale, with no like correction to the defect's levels": {"known_error": "G₀W₀'s edges aren't shown to be better than the hybrids'. It has no vertex terms or vibrations, its gap of Si is 1.41 eV, or 26% over the 1.12 measured at room temperature, and a start from r²SCAN made seven crystals' gaps 6 to 15% narrower.", "Si₀.₇₅Ge₀.₂₅": {"valence": -0.55, "conduction": 0.63}}}, "binding_energy_eV": {"against a free F atom": {"with both in charge 0": {"HSE06": 5.36, "HISS": 5.46, "r²SCAN": 5.52}, "at the valence edge": {"HSE06": 5.36, "HISS": 5.46, "r²SCAN": 5.52}, "at mid-gap": {"HSE06": 5.36, "HISS": 5.46, "r²SCAN": 5.52}, "at the conduction edge": {"HSE06": 5.23, "HISS": 5.4, "r²SCAN": 5.51}}, "against interstitial F, as found at one place 8.4 Å into the Si₀.₇₅Ge₀.₂₅": {"at the valence edge, where HSE06 gives that the charge +1": {"HSE06": 2.34, "r²SCAN": 2.49}, "at mid-gap, where HSE06 gives that the charge +1": {"HSE06": 2.79, "r²SCAN": 2.77}, "at the conduction edge, where HSE06 gives that the charge −1": {"HSE06": 2.43, "r²SCAN": 2.59}}}, "reaction_energy_at_mid-gap_eV": {"exchanging atoms with F₂ molecules": {"HSE06": -4.58, "HISS": -4.82, "r²SCAN": -4.66}, "from HF, giving off 1/2 H₂": {"HSE06": -1.67, "HISS": -1.77, "r²SCAN": -1.84}}, "effect on the gap of Si₀.₇₅Ge₀.₂₅": {"bare, it has a deep level in the gap; with the passivant, it is neutral across the gap": ["HSE06", "HISS", "r²SCAN"]}, "lowest_held_charges_as_the_Fermi_level_rises_through_that_gap": {"bare": {"HSE06": ["0", "−1"], "HISS": ["0", "−1"], "TASK": ["0", "−1"], "r²SCAN": ["0", "−1"]}, "passivated": {"HSE06": ["0"], "HISS": ["0"], "r²SCAN": ["0"]}}, "charge_transition_levels_eV": {"bare": {"+1/0": {"HSE06": -0.12, "HISS": -0.05, "TASK": -0.42, "r²SCAN": -0.34}, "0/−1": {"HSE06": 0.79, "HISS": 1.11, "TASK": 0.63, "r²SCAN": 0.56}}, "passivated": "No deep level was found."}, "agreement_of_the_functionals": {"spread_of_the_binding_energy_at_mid-gap": "0.16 eV, or 3% of HSE06's binding energy", "all_give_the_reaction_with_the_elements_one_sign": true, "all_give_one_effect_on_the_gap": true}, "bare_at_mid-gap_in_HSE06": [{"charge": "0", "net_spin_moment_mu_B": 1, "atoms": [{"atom": "Si102", "bonds_angstrom": {"Si94": 2.317, "Si97": 2.336, "Ge91": 2.355}, "bond_angles_degrees": [108.2, 108.4, 113.1], "iao_charge": -0.09, "iao_charge_in_the_clean_stack": 0.02}], "largest_move_of_a_host_atom_angstrom": {"within 5 Å": 0.11, "beyond": 0.06}, "hirshfeld_spins": {"Si102": 0.57}, "hyperfine_couplings_MHz": [{"atom": "Si102", "isotope": "Si-29", "isotropic": -332.4, "principal_values": [-475.3, -261.7, -260.3]}, {"atom": "Si81", "isotope": "Si-29", "isotropic": -33.1, "principal_values": [-42.6, -29.4, -27.5]}, {"atom": "Si86", "isotope": "Si-29", "isotropic": -21.9, "principal_values": [-31.5, -17.6, -16.7]}, {"atom": "Si97", "isotope": "Si-29", "isotropic": -15.6, "principal_values": [-22.4, -13.3, -11.1]}], "localised_orbitals": [{"eV": -0.49, "spin": "up", "filling": 1.0, "share_on_the_near_atoms": 0.43, "largest_shares": {"Si102": 0.21, "Ge91": 0.04, "Si81": 0.04, "Si94": 0.03}}, {"eV": 1.13, "spin": "down", "filling": 0.0, "share_on_the_near_atoms": 0.51, "largest_shares": {"Si102": 0.27}}], "included_correction_for_periodic_images_eV": 0.0}], "passivated_in_HSE06": [{"charge": "0", "net_spin_moment_mu_B": 0, "atoms": [{"atom": "F209", "bonds_angstrom": {"Si102": 1.611}, "iao_charge": -0.54}, {"atom": "Si102", "bonds_angstrom": {"F209": 1.611, "Si97": 2.338, "Si94": 2.339, "Ge91": 2.366}, "bond_angles_degrees": [94.3, 110.2, 111.5, 111.8, 112.2, 116.1], "iao_charge": 0.55, "iao_charge_in_the_clean_stack": 0.02}], "new_bonds_angstrom": {"Si102–F209": 1.61}, "largest_move_of_a_host_atom_angstrom": {"within 5 Å": 0.12, "beyond": 0.03}, "included_correction_for_periodic_images_eV": 0.0, "near_atoms_angstrom": {"Si102": [0.15, -0.16, -0.77], "F209": [-0.15, 0.16, 0.77], "Si97": [1.77, -1.78, -0.29], "Ge91": [1.09, 1.69, -1.9], "Si94": [-1.62, -1.05, -2.01], "O197": [1.24, -2.48, 1.06], "O152": [-2.52, 0.8, 1.41], "O191": [-0.41, 2.75, 1.48], "O108": [3.27, -1.14, -0.3], "Si125": [-1.98, 2.31, 1.67], "O171": [-3.19, -1.69, 0.72], "Si138": [0.94, -2.45, 2.65], "O177": [1.57, -1.09, 3.21], "Si101": [-2.69, -2.55, -0.57], "O107": [2.04, -2.94, -1.38], "Si123": [-3.7, -0.3, 1.38], "O173": [-0.65, -2.52, 3.01], "Si81": [2.45, 0.33, -3.31], "Si86": [-0.36, -2.41, -3.45]}}], "run_times": ["r²SCAN relaxation in our DFT code, 10 runs (207 to 208 atoms): 37 to 158 s each on 16 vCPUs (AMD EPYC).", "search of the defect's forms with the learned potential PET-MAD, 5 runs (207 to 209 atoms): 119 to 258 s each on 16 vCPUs (AMD EPYC).", "r²SCAN single point with a search for lower states in our DFT code, 4 runs (207 to 208 atoms): 97 to 159 s each on 16 vCPUs (AMD EPYC).", "r²SCAN rough single points on the proposed forms in our DFT code, 12 runs (207 to 209 atoms): 13 to 106 s each on 16 vCPUs (AMD EPYC, AMD EPYC 9755, Intel Xeon 6975P-C).", "HSE06 relaxation in our DFT code, 4 runs (207 to 208 atoms): 185 to 458 s each on 16 vCPUs (AMD EPYC).", "HSE06 single point with a search for lower states in our DFT code, 4 runs (208 to 209 atoms): 29 to 34 s each on one H100.", "HSE06 single point with a search for lower states in our DFT code, 3 runs (207 atoms): 29 to 36 s each on one H200.", "HISS single point with a search for lower states in our DFT code, 4 runs (207 to 208 atoms): 46 to 76 s each on one H200.", "TASK single point with a search for lower states in our DFT code, 4 runs (207 to 208 atoms): 89 to 155 s each on 16 vCPUs (AMD EPYC).", "r²SCAN relaxation in our DFT code, 28 runs (208 to 209 atoms): 10 to 19 s each on one H100.", "relaxations with a learned potential, and not DFT, 6 runs (208 to 209 atoms): 5 to 13 s each on one shared H100.", "r²SCAN single point with a search for lower states in our DFT code, 3 runs (208 to 209 atoms): 11 to 12 s each on one H100.", "HSE06 relaxation in our DFT code, 6 runs (208 to 209 atoms): 14 to 32 s each on one H100.", "HISS single point with a search for lower states in our DFT code (208 atoms): 45 s on one H100."]}